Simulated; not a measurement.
{"series": "H going under NiSi(010)", "what_changes": "the coverage", "about": "These values are gathered from the members' own records, and the series may have further members that aren't given here. A pair of members is compared in the methods that have both. The methods disagree on it if two put it in opposite orders, each by more than any stated margin, and it's otherwise too close to tell if one is within that margin. Signs are counted likewise. A percentage is null where the mean size is within the margin. Agreement between methods doesn't show that they're right.", "quantities": [{"quantity": "the shallow state's energy over that on the face, in eV", "methods_and_checks": ["Plane-wave PAW DFT in VASP 6.6.1, with its usual datasets at 450 eV. rev-vdW-DF2 made the structures, from the proposals of the learned potential PET-MAD. RPBE, BEEF-vdW and r²SCAN+rVV10 are single points on those, with all lengths scaled to each one's own lattice. The face is an ideal one, in a small cell with no other defect, and energies are electronic unless they say otherwise. The shallow zone is the first 2 to 3 Å under the face, and the deep one the next as many. The values are for one atom going under, while any others stay on the face. Our check against measurements, mostly quoted ones, had only lone atoms in pure metals, with no halogen and only two on a lattice site. It added the interstitials' zero-point energies. For the deepest H's energy against the enthalpy of solution in the bulk, in 14 cases (H), rev-vdW-DF2 was off by a mean 0.11 eV (24% of their mean size), and by 21% in the changes between them, which met our mark. The first figure is 42% in RPBE, 52% in BEEF-vdW and 23% in r²SCAN+rVV10. For the face's state against the deepest, beside the enthalpy of segregation, in 15 cases (C, S, Si and H), rev-vdW-DF2 was off by a mean 0.29 eV (23% of their mean size), and by 56% in the changes between them, which missed our mark. The first figure is 25% in RPBE, 25% in BEEF-vdW and 30% in r²SCAN+rVV10. Those on a lattice site were off by 0.70 eV (50%) and 0.75 eV (79%), against measurements that we had marked beforehand as weak. For the barriers against measured ones, most of which are of diffusion in the bulk and were set beside the inner hop's, in 15 cases (C, H, N and O), rev-vdW-DF2 was off by a mean 0.24 eV (18% of their mean size), and by 34% in the changes between them, which missed our mark. The first figure is 17% in RPBE, 19% in BEEF-vdW and 19% in r²SCAN+rVV10."], "members": [{"member": "1.7 on each nm²", "rev-vdW-DF2": 1.15, "RPBE": 1.22, "BEEF-vdW": 1.3, "r²SCAN+rVV10": 1.29}, {"member": "10.4 on each nm²", "rev-vdW-DF2": 0.91, "RPBE": 0.85, "BEEF-vdW": 0.9, "r²SCAN+rVV10": 0.96}], "agreement": {"margin": 0.05, "all methods": {"on_each_member's_sign": {"agree": 2, "disagree": 0}, "on_each_pair's_order": {"agree": 1, "disagree": 0}}, "RPBE against rev-vdW-DF2": {"on_each_member's_sign": {"agree": 2, "disagree": 0}, "on_each_pair's_order": {"agree": 1, "disagree": 0}, "mean_difference": 0.005, "mean_absolute_difference_as_percent_of_the_mean_size": 6.3, "mean_absolute_difference_in_changes_between_members_as_percent_of_their_mean_size": 54.2}, "BEEF-vdW against rev-vdW-DF2": {"on_each_member's_sign": {"agree": 2, "disagree": 0}, "on_each_pair's_order": {"agree": 1, "disagree": 0}, "mean_difference": 0.07, "mean_absolute_difference_as_percent_of_the_mean_size": 7.8, "mean_absolute_difference_in_changes_between_members_as_percent_of_their_mean_size": 66.7}, "r²SCAN+rVV10 against rev-vdW-DF2": {"on_each_member's_sign": {"agree": 2, "disagree": 0}, "on_each_pair's_order": {"agree": 1, "disagree": 0}, "mean_difference": 0.095, "mean_absolute_difference_as_percent_of_the_mean_size": 9.2, "mean_absolute_difference_in_changes_between_members_as_percent_of_their_mean_size": 37.5}}}, {"quantity": "the deep state's energy over that on the face, in eV", "methods_and_checks": ["Plane-wave PAW DFT in VASP 6.6.1, with its usual datasets at 450 eV. rev-vdW-DF2 made the structures, from the proposals of the learned potential PET-MAD. RPBE, BEEF-vdW and r²SCAN+rVV10 are single points on those, with all lengths scaled to each one's own lattice. The face is an ideal one, in a small cell with no other defect, and energies are electronic unless they say otherwise. The shallow zone is the first 2 to 3 Å under the face, and the deep one the next as many. The values are for one atom going under, while any others stay on the face. Our check against measurements, mostly quoted ones, had only lone atoms in pure metals, with no halogen and only two on a lattice site. It added the interstitials' zero-point energies. For the deepest H's energy against the enthalpy of solution in the bulk, in 14 cases (H), rev-vdW-DF2 was off by a mean 0.11 eV (24% of their mean size), and by 21% in the changes between them, which met our mark. The first figure is 42% in RPBE, 52% in BEEF-vdW and 23% in r²SCAN+rVV10. For the face's state against the deepest, beside the enthalpy of segregation, in 15 cases (C, S, Si and H), rev-vdW-DF2 was off by a mean 0.29 eV (23% of their mean size), and by 56% in the changes between them, which missed our mark. The first figure is 25% in RPBE, 25% in BEEF-vdW and 30% in r²SCAN+rVV10. Those on a lattice site were off by 0.70 eV (50%) and 0.75 eV (79%), against measurements that we had marked beforehand as weak. For the barriers against measured ones, most of which are of diffusion in the bulk and were set beside the inner hop's, in 15 cases (C, H, N and O), rev-vdW-DF2 was off by a mean 0.24 eV (18% of their mean size), and by 34% in the changes between them, which missed our mark. The first figure is 17% in RPBE, 19% in BEEF-vdW and 19% in r²SCAN+rVV10."], "members": [{"member": "1.7 on each nm²", "rev-vdW-DF2": 1.34, "RPBE": 1.38, "BEEF-vdW": 1.48, "r²SCAN+rVV10": 1.44}, {"member": "10.4 on each nm²", "rev-vdW-DF2": 1.02, "RPBE": 0.94, "BEEF-vdW": 0.99, "r²SCAN+rVV10": 1.08}], "agreement": {"margin": 0.05, "all methods": {"on_each_member's_sign": {"agree": 2, "disagree": 0}, "on_each_pair's_order": {"agree": 1, "disagree": 0}}, "RPBE against rev-vdW-DF2": {"on_each_member's_sign": {"agree": 2, "disagree": 0}, "on_each_pair's_order": {"agree": 1, "disagree": 0}, "mean_difference": -0.02, "mean_absolute_difference_as_percent_of_the_mean_size": 5.1, "mean_absolute_difference_in_changes_between_members_as_percent_of_their_mean_size": 37.5}, "BEEF-vdW against rev-vdW-DF2": {"on_each_member's_sign": {"agree": 2, "disagree": 0}, "on_each_pair's_order": {"agree": 1, "disagree": 0}, "mean_difference": 0.055, "mean_absolute_difference_as_percent_of_the_mean_size": 7.2, "mean_absolute_difference_in_changes_between_members_as_percent_of_their_mean_size": 53.1}, "r²SCAN+rVV10 against rev-vdW-DF2": {"on_each_member's_sign": {"agree": 2, "disagree": 0}, "on_each_pair's_order": {"agree": 1, "disagree": 0}, "mean_difference": 0.08, "mean_absolute_difference_as_percent_of_the_mean_size": 6.8, "mean_absolute_difference_in_changes_between_members_as_percent_of_their_mean_size": 12.5}}}, {"quantity": "the barrier from the face to the shallow state, in eV", "methods_and_checks": ["Plane-wave PAW DFT in VASP 6.6.1, with its usual datasets at 450 eV. rev-vdW-DF2 made the structures, from the proposals of the learned potential PET-MAD. RPBE, BEEF-vdW and r²SCAN+rVV10 are single points on those, with all lengths scaled to each one's own lattice. The face is an ideal one, in a small cell with no other defect, and energies are electronic unless they say otherwise. The shallow zone is the first 2 to 3 Å under the face, and the deep one the next as many. The values are for one atom going under, while any others stay on the face. Our check against measurements, mostly quoted ones, had only lone atoms in pure metals, with no halogen and only two on a lattice site. It added the interstitials' zero-point energies. For the deepest H's energy against the enthalpy of solution in the bulk, in 14 cases (H), rev-vdW-DF2 was off by a mean 0.11 eV (24% of their mean size), and by 21% in the changes between them, which met our mark. The first figure is 42% in RPBE, 52% in BEEF-vdW and 23% in r²SCAN+rVV10. For the face's state against the deepest, beside the enthalpy of segregation, in 15 cases (C, S, Si and H), rev-vdW-DF2 was off by a mean 0.29 eV (23% of their mean size), and by 56% in the changes between them, which missed our mark. The first figure is 25% in RPBE, 25% in BEEF-vdW and 30% in r²SCAN+rVV10. Those on a lattice site were off by 0.70 eV (50%) and 0.75 eV (79%), against measurements that we had marked beforehand as weak. For the barriers against measured ones, most of which are of diffusion in the bulk and were set beside the inner hop's, in 15 cases (C, H, N and O), rev-vdW-DF2 was off by a mean 0.24 eV (18% of their mean size), and by 34% in the changes between them, which missed our mark. The first figure is 17% in RPBE, 19% in BEEF-vdW and 19% in r²SCAN+rVV10."], "members": [{"member": "1.7 on each nm²", "rev-vdW-DF2": 1.3, "RPBE": 1.35, "BEEF-vdW": 1.43, "r²SCAN+rVV10": 1.44}, {"member": "10.4 on each nm²", "rev-vdW-DF2": 1.1, "RPBE": 1.05, "BEEF-vdW": 1.08, "r²SCAN+rVV10": 1.18}], "agreement": {"margin": 0.05, "all methods": {"on_each_member's_sign": {"agree": 2, "disagree": 0}, "on_each_pair's_order": {"agree": 1, "disagree": 0}}, "RPBE against rev-vdW-DF2": {"on_each_member's_sign": {"agree": 2, "disagree": 0}, "on_each_pair's_order": {"agree": 1, "disagree": 0}, "mean_difference": 0.0, "mean_absolute_difference_as_percent_of_the_mean_size": 4.2, "mean_absolute_difference_in_changes_between_members_as_percent_of_their_mean_size": 50.0}, "BEEF-vdW against rev-vdW-DF2": {"on_each_member's_sign": {"agree": 2, "disagree": 0}, "on_each_pair's_order": {"agree": 1, "disagree": 0}, "mean_difference": 0.055, "mean_absolute_difference_as_percent_of_the_mean_size": 6.2, "mean_absolute_difference_in_changes_between_members_as_percent_of_their_mean_size": 75.0}, "r²SCAN+rVV10 against rev-vdW-DF2": {"on_each_member's_sign": {"agree": 2, "disagree": 0}, "on_each_pair's_order": {"agree": 1, "disagree": 0}, "mean_difference": 0.11, "mean_absolute_difference_as_percent_of_the_mean_size": 9.2, "mean_absolute_difference_in_changes_between_members_as_percent_of_their_mean_size": 30.0}}}]}